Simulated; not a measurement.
{"formula": "Ba5Sr4In4", "space_group": "I4/m", "property": "orbital make-up of the electronic states", "method": {"name": "r²SCAN, with Löwdin's projections of the states", "program": "our DFT code", "known_error": "In our tests on 61 crystals, our DFT code and VASP agreed within 0.05 eV on a centre and 1 point on a share nine times in ten, but another choice of orbitals often changes a share by 10 to 60% of itself, and typically moves a centre by 0.1 eV, or by 0.3 for an early metal's d and 0.7 for a metal's p."}, "notes": ["Our DFT code projects the states on free atoms' orbitals, made orthogonal by Löwdin's method, and our own script averages over energy, so counts and shares are approximate."], "caution": "Some of these results are doubtful; see the notes after them.", "structure": {"cell": {"a": 13.822, "c": 5.928}, "sites": [["Ba", "2a", 0, 0, 0], ["Ba", "8h", 0.1149, 0.3733, 0], ["Sr", "8h", 0.3143, 0.6095, 0], ["In", "8h", 0.1042, 0.7627, 0]], "relaxed_in": "r²SCAN", "starting_structure": "a calculated one, made by putting other elements into a structure from the Materials Project or the Crystallography Open Database and relaxing it with the learned potential PET-OMat"}, "values": {"filled_shells": null, "shares_at_the_fermi_level_percent": null}, "ground_state": {"method": "r²SCAN", "program": "our DFT code", "energy_above_hull_meV_per_atom": 21, "magnetic_order": "ferromagnetic", "kind_of_order_is_decided_in_this_method": false}, "notes_on_the_results": {"notes": ["A run for this analysis departs from the ground state's: a moment differs by 0.91 μB. So one of the two isn't converged, or they are in different states. For that reason its figures, which follow, don't count as the crystal's values. Filled states per atom, of the shells that this analysis covers, with their centre, and in brackets their mean energies around the 10% and the 90% mark: Ba 5p, 6.0 electrons at −14.19 eV (−14.47 to −13.90); In 5s, 1.7 electrons at −4.86 eV (−5.26 to −3.61); In 5p, 3.4 electrons at −0.73 eV (−1.75 to −0.12). Energies are from the Fermi level, and states are counted down to −17 eV. A shell may have gaps between its marks, and a little weight in a distant band can pull either one far out.", "A run for this analysis departs from the ground state's: a moment differs by 0.91 μB. So one of the two isn't converged, or they are in different states. For that reason its figures, which follow, don't count as the crystal's values. States at the Fermi level, per eV and per atom of each element: Ba 5d 0.808, Sr 4d 0.675, In 5s 0.016 and In 5p 1.336. So the states there are 30% Ba 5d, 20% Sr 4d, 40% In 5p and 8% in other orbitals. The d shells of Ba and Sr are wide enough to take in part of their neighbours' states, so their shares can be too high. All the states, of both spins, per eV and atom: 1.019 at the Fermi level. Below it they average 1.304 over 0.3 eV and 0.919 over 1.5 eV, and above it 0.755 and 0.795. Within 1.5 eV of the Fermi level, and averaged over about 0.1 eV, that density is highest (1.49) at −0.10 eV, and stays above half of that from −0.83 to +0.18 eV. It is lowest (0.40) at +0.35 eV.", "The remaining notes are on the crystal's structure and ground state.", "The magnetic order is undecided, since a rougher run with opposed spins, which are slight within the atomic spheres, ended near or below parallel spins and wasn't followed up. DFT often gives a metal weak moments that the real one lacks, so this one's may not be real."]}, "run_times": {"this_property": ["Our DFT code, r²SCAN single point with density of states, 6 runs (13 atoms, 12×12×12 k-mesh for the density of states, spin-polarised): from 6.7 min to 20 min (both of those: 7×7×7 k-mesh) on 16 vCPUs (AMD EPYC), summing to 82 min.", "Our DFT code, r²SCAN single point with density of states, 2 runs (13 atoms, 10×10×10 k-mesh, 12×12×12 k-mesh for the density of states, spin-polarised): 5.5 to 12 min each on 32 vCPUs (Intel Xeon).", "Together these used 31 vCPU-hours.", "Of these, the runs added for the analysis of the shells (methods run: r²SCAN) used 17 vCPU-hours.", "Of these, the runs added for the analysis of the Fermi level (methods run: r²SCAN) used 14 vCPU-hours.", "A calculation may also rest on runs that weren't added for it."]}}